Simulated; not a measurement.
{"subject": "Diffusion of one Pt adatom on bare Si(100), with buckled dimers (p(2×2))", "series": ["Adatoms on bare Si(100), with buckled dimers (p(2×2)), in which the adatom changes", "Pt adatoms on bare faces of compounds and semiconductors, in which the substrate changes"], "substrate": "The cell has H₁₆Si₅₆ and one adatom, in 10.87 × 10.87 Å at 90°, and is 24.7 Å high. The slab was cut from the bulk crystal, with 7 atomic layers and an H-capped back. The lowest 2 layers and their H are held. Its lattice constants are r²SCAN+rVV10's. The p(2×2) buckling stands in for the real face's closely related c(4×2). The clean slab was relaxed in each semilocal method, also from one random shake, which found nothing lower by over 0.02 eV.", "method": {"r²SCAN+rVV10": "Plane-wave PAW in the DFT code, with a cutoff of 570 eV (the middle of a smooth one), 2 × 2 k-points shifted off Γ, Gaussian smearing of 0.01 eV extrapolated to zero, and a dipole correction. Spin is collinear, with a free moment. Each site and saddle is converged to 0.03 eV/Å on DFT's own forces, and each saddle's DFT curvature along its path is negative or nearly zero, unless a doubt says otherwise. Forces had an SCF tolerance of 1e-6 eV an atom, which is looser than the default. Each energy had the default, and the program's search for lower electronic states.", "rev-vdW-DF2": "Converged in the same way in the same cell, with a cutoff of 510 eV. Its points began at r²SCAN+rVV10's, and it had no search of its own for other sites or paths.", "PBEsol": "Converged in the same way in the same cell, with a cutoff of 510 eV. r²SCAN+rVV10's points didn't give its barriers, so it had a search of its own, from those paths.", "HSE06+D3(BJ)": "Single points on r²SCAN+rVV10's structures, at 510 eV, with the search for lower electronic states. D3 has its published weights, under which its coefficients can jump along a path, so the barriers are HSE06's without it. Only each route's highest saddle was repeated.", "search": "The learned potential PET-MAD-S v1.6.0, corrected to this case's 485 r²SCAN+rVV10 points, proposed the structures. From 17 unlike places it found 36 sites and traced 245 paths between sites. Exchange with the surface's atoms isn't covered. Every energy here is DFT's, but which sites a saddle joins, and the stability of each point in other directions, rest on that corrected potential. Further rounds let routes stop at minima beneath the surface that lie above the lowest site, but DFT converged no lower route, so the sites and routes are the earlier rounds'.", "left_out": "The energies have no zero-point or thermal part, and no spin–orbit coupling. The cell is neutral, and the surface has no defects but those named."}, "known_errors": ["Against 87 measured barriers on flat faces, mostly of metals, r²SCAN+rVV10's median error is 26% (0.08 eV), more often too high than too low, which misses our mark of 20%. Between cases that share an adatom or a substrate and differ by over 0.1 eV, it has the right order in 169 of 186 pairs, with a mean error of 47% of the mean difference. The measurements have errors too, and those of different laboratories sometimes differ severalfold. Only 9 of them aren't on metals (Ge(001), Si(001), TiO2(110), graphene), and there the median error is 31% (0.09 eV), or 26% in PBEsol.", "Against 26 measured adsorption energies of metal atoms, nearly all on metals, r²SCAN+rVV10's median error is 26% (0.53 eV; always guessing the measured median gives 15%), and it binds too strongly in 21. That misses our mark of 10%.", "A harder search from other starts, begun on another potential, was made for 19 random cases of this sort (4 slower ones, on the less symmetric faces above all, had not ended, and may do worse). It changed 1 of 18 barriers by over 0.03 eV (+0.12 eV), and 3 more had a value in only one of the searches. Rearranged structures are only met by chance, and it met one over 0.1 eV below the usual search's lowest in 4 of those cases. In one its lowest site was 0.1 eV (3%) lower.", "Thicker or wider slabs of this sort weren't tried with an adatom."], "meanings": "An adsorption energy is from the clean slab and the free atom, and is negative where the atom binds. A barrier for hopping is the highest saddle on the lowest route that was found from the adatom's lowest site to a copy of it, less that site's energy. A structure counts as rearranged, and not as a site, if an atom of the slab has left its place, or if the adatom lies over 2 Å below where it would touch the slab from above (by covalent radii).", "doubts": ["Some of these results are doubtful; see the notes after them."], "energies_eV": {"barrier for hopping, in the easiest direction": {"rev-vdW-DF2": 0.303, "PBEsol": 0.472, "HSE06": 0.308}, "barrier for hopping, in any other direction": {"r²SCAN+rVV10": 0.607, "rev-vdW-DF2": 0.528, "HSE06": 0.583}, "adsorption energy": {"r²SCAN+rVV10": -5.699, "rev-vdW-DF2": -5.553, "PBEsol": -6.207, "HSE06+D3(BJ)": -5.257}, "adsorption energy in the rearranged structure": {"r²SCAN+rVV10": -6.976}}, "not_found": ["PBEsol has no barrier for hopping in any other direction, as its search was stopped before it had converged both the site and the saddle."], "agreement_between_methods": ["The barrier for hopping spans 0.169 eV among these 4 methods, or 48% of their mean size.", "The adsorption energy spans 0.950 eV among these 4 methods, or 17% of their mean size.", "They agree on the sign of each energy that more than one of them gives."], "routes_in_r²SCAN+rVV10": {"barrier for hopping, in the easiest direction": "The route runs along the dimer rows. On the corrected potential the route has 15 moves, of 0.0, 1.2, 0.3, 0.1, 0.4, 1.7, 1.7, 0.6, 0.2, 1.7, 1.7, 0.3, 0.1, 1.2 and 0.0 Å, and advances by (-5.4, -5.4) Å. A move of under 0.3 Å is the surface's own rearrangement, such as a dimer's flip.", "barrier for hopping, in any other direction": "The route runs across the dimer rows. On the corrected potential the route has 15 moves, of 0.0, 1.2, 0.1, 0.3, 1.0, 0.1, 1.1, 0.0, 0.2, 0.1, 2.4, 2.0, 0.2, 2.4 and 0.2 Å, and advances by (-5.4, 5.4) Å. A move of under 0.3 Å is the surface's own rearrangement, such as a dimer's flip."}, "sites_and_saddles_in_r²SCAN+rVV10": {"lowest site": {"nearest_neighbours_A": "1 Si at 2.23, 1 Si at 2.26, 1 Si at 2.41", "height_over_the_clean_slab's_outermost_atom_A": 0.57, "most_displaced_atom_of_the_slab": "Si, by 0.64 Å", "adatom's_Bader_charge_e": -1.4, "adatom's_Hirshfeld_moment_muB": 0.0, "highest_filled_and_lowest_empty_level_at_the_sampled_k_points_from_the_vacuum_eV": {"r²SCAN+rVV10": [-5.23, -4.58], "HSE06+D3(BJ)": [-5.37, -4.39]}, "atoms_around_the_adatom_A": "Pt 0.00 0.00 0.00; Si 2.00 0.71 -0.68; Si -0.47 -0.30 -2.19; Si -1.25 -1.96 -0.67; Si 0.47 -3.41 -1.29; Si 3.66 -0.96 -0.49; Si 1.16 -1.32 -3.52; Si -1.66 1.38 -3.34; Si 2.52 -2.50 -1.94; Si 2.59 2.57 -2.03"}, "saddle of the hop in the easiest direction": {"nearest_neighbours_A": "1 Si at 2.26, 1 Si at 2.34, 1 Si at 2.39", "height_over_the_clean_slab's_outermost_atom_A": 0.64, "most_displaced_atom_of_the_slab": "Si, by 0.31 Å", "adatom's_Hirshfeld_moment_muB": 0.0, "highest_filled_and_lowest_empty_level_at_the_sampled_k_points_from_the_vacuum_eV": {"r²SCAN+rVV10": [-5.3, -4.74], "HSE06+D3(BJ)": [-5.42, -4.57]}, "adatom's_rough_share_of_the_motion_along_the_path": 0.62, "atoms_around_the_adatom_A": "Pt 0.00 0.00 0.00; Si -1.43 -1.68 -0.48; Si -0.49 0.41 -2.25; Si 1.48 1.24 -1.41; Si 2.83 -0.52 -0.64; Si 0.10 -3.18 -1.40; Si 2.09 -2.23 -2.13; Si 0.70 -1.04 -3.63"}, "saddle of the hop in another direction": {"energy_over_the_lowest_site_eV": 0.607, "nearest_neighbours_A": "1 Si at 2.19, 1 Si at 2.26", "height_over_the_clean_slab's_outermost_atom_A": 0.26, "most_displaced_atom_of_the_slab": "Si, by 0.39 Å", "adatom's_Bader_charge_e": -1.3, "adatom's_Hirshfeld_moment_muB": 0.0, "highest_filled_and_lowest_empty_level_at_the_sampled_k_points_from_the_vacuum_eV": {"r²SCAN+rVV10": [-5.19, -4.68], "HSE06+D3(BJ)": [-5.34, -4.46]}, "adatom's_rough_share_of_the_motion_along_the_path": 0.86, "atoms_around_the_adatom_A": "Pt 0.00 0.00 0.00; Si -0.32 2.06 -0.65; Si -1.38 -0.37 -1.76; Si -3.01 -1.20 -0.27; Si 0.21 -1.57 -3.04; Si 1.58 2.80 -1.78; Si 1.73 -2.85 -1.75; Si 3.32 -1.88 -0.26; Si -2.04 3.60 -0.22; Si -2.42 1.24 -3.16"}, "other site 1": {"energy_over_the_lowest_site_eV": 0.032, "nearest_neighbours_A": "1 Si at 2.42, 1 Si at 2.45, 1 Si at 2.48, 1 Si at 2.51, 1 Si at 2.59", "height_over_the_clean_slab's_outermost_atom_A": -0.65, "most_displaced_atom_of_the_slab": "Si, by 0.49 Å", "adatom's_Bader_charge_e": -0.9, "adatom's_Hirshfeld_moment_muB": 0.0, "highest_filled_and_lowest_empty_level_at_the_sampled_k_points_from_the_vacuum_eV": {"r²SCAN+rVV10": [-5.26, -4.81]}, "atoms_around_the_adatom_A": "Pt 0.00 0.00 0.00; Si 0.82 0.69 -2.17; Si -0.31 2.30 -0.78; Si -2.23 1.10 0.11; Si 2.22 -0.80 -0.86; Si 0.98 -2.32 0.60; Si -1.93 -2.07 -2.13; Si -3.38 -0.69 -0.88; Si -0.48 -3.45 -0.90; Si -0.57 -0.69 -3.52; Si 0.46 3.96 0.70"}, "other site 2": {"energy_over_the_lowest_site_eV": 0.033, "nearest_neighbours_A": "1 Si at 2.34, 1 Si at 2.36, 1 Si at 2.44, 1 Si at 2.65", "height_over_the_clean_slab's_outermost_atom_A": 0.71, "most_displaced_atom_of_the_slab": "Si, by 0.39 Å", "adatom's_Bader_charge_e": -1.02, "adatom's_Hirshfeld_moment_muB": 0.0, "highest_filled_and_lowest_empty_level_at_the_sampled_k_points_from_the_vacuum_eV": {"r²SCAN+rVV10": [-5.2, -4.71]}, "atoms_around_the_adatom_A": "Pt 0.00 0.00 0.00; Si -1.66 -0.79 -1.45; Si 1.07 1.91 -0.89; Si 0.09 -2.22 -0.99; Si -0.66 1.10 -2.32; Si 2.72 0.43 -1.46; Si 1.90 -1.56 -2.30; Si 0.61 -0.23 -3.76"}, "rearranged structure": {"energy_over_the_lowest_site_eV": -1.277, "place": "beneath the surface", "nearest_neighbours_A": "1 Si at 2.32, 1 Si at 2.36, 1 Si at 2.44, 1 Si at 2.50, 1 Si at 2.59, 1 Si at 2.60, 1 Si at 2.62", "height_over_the_clean_slab's_outermost_atom_A": -2.05, "most_displaced_atom_of_the_slab": "Si, by 0.93 Å, with its neighbours 1 Si at 2.29, 1 Pt at 2.32, 1 Si at 2.44, 1 Si at 2.47 Å", "adatom's_Hirshfeld_moment_muB": 0.0, "highest_filled_and_lowest_empty_level_at_the_sampled_k_points_from_the_vacuum_eV": {"r²SCAN+rVV10": [-5.24, -4.49]}, "atoms_around_the_adatom_A": "Pt 0.00 0.00 0.00; Si 1.68 1.54 -0.44; Si -0.28 -0.43 -2.30; Si -0.47 2.23 0.87; Si 2.29 -0.63 0.78; Si -1.55 -1.86 -0.92; Si -1.21 0.42 2.26; Si 0.54 -1.42 2.13; Si -2.78 -0.43 0.66; Si -0.36 -3.12 0.68; Si 1.59 3.12 1.42; Si 3.19 1.40 1.51; Si -1.60 1.01 -3.53; Si -1.62 3.69 -0.63; Si 1.18 -1.76 -3.52"}}, "in_the_other_searches": {"PBEsol": {"lowest site": {"nearest_neighbours_A": "1 Si at 2.41, 2 Si at 2.47, 1 Si at 2.50, 1 Si at 2.56", "size_of_the_adatom's_moment_muB": 0.0}, "saddle of the easiest hop": {"nearest_neighbours_A": "1 Si at 2.34, 1 Si at 2.35, 1 Si at 2.38, 1 Si at 2.44", "size_of_the_adatom's_moment_muB": 0.0}}}, "clean_surface": {"band_edges_on_a_Γ_centred_2x2_mesh_from_the_vacuum_eV": {"r²SCAN+rVV10": [-5.36, -4.98], "HSE06+D3(BJ)": [-5.52, -4.79]}, "the_same_at_the_k_points_of_the_adatom's_runs,_which_can_miss_the_edges": {"r²SCAN+rVV10": [-5.35, -4.9], "HSE06+D3(BJ)": [-5.51, -4.7]}}, "free_atom": {"moment_muB": {"r²SCAN+rVV10": 2.0, "rev-vdW-DF2": 2.0, "PBEsol": 2.0, "HSE06+D3(BJ)": 2.0}, "has_fractional_occupations_in": ["rev-vdW-DF2", "PBEsol"]}, "notes_on_the_results": {"doubts": ["The search in r²SCAN+rVV10 and PBEsol ended with a site or path that DFT hadn't converged and that might change a barrier.", "The search in r²SCAN+rVV10 and PBEsol stopped at its limit of paths or time, with rival routes untraced, so a barrier may be too high, and the direction that is called the easiest is only the easiest that was found.", "PBEsol converged on a lower saddle than the one given, which the search's last paths don't include, so it may have missed a lower route.", "On the corrected potential, an endless route that avoids the lowest site has its top above that site by only 0.25 eV in r²SCAN+rVV10. So diffusion over long distances may need less than the barrier here, which includes leaving that site.", "The search met a structure in which the atom has gone beneath the surface, or displaced or reacted with its atoms, and which is 1.28 eV lower in r²SCAN+rVV10 and 0.51 eV lower in PBEsol. So any barriers are those of a metastable adatom, and the barrier to that structure, which wasn't calculated, may be lower.", "In r²SCAN+rVV10 and PBEsol a path between sites that is lower than the hop leads down into a rearranged structure, on the corrected potential. It wasn't counted as a hop, so the atom may well sink or react before it hops, and no rates are given.", "For the lowest site, saddle of the hop in the easiest direction, saddle of the hop in another direction and clean slab, the program warned in HSE06+D3(BJ) that D3's coefficients switch near this geometry, which affects the adsorption energy."]}, "run_times": ["r²SCAN+rVV10 relaxation of a clean slab (72 atoms): 61 s on 16 vCPUs (AMD EPYC).", "search for sites and paths on the learned potential PET-MAD-S v1.6.0 (73 atoms): 1,035 s on 8 vCPUs (AMD EPYC).", "r²SCAN+rVV10 single points that steer the search in the DFT code, 109 runs (73 atoms): 39 to 607 s each on 16 vCPUs (AMD EPYC, AMD EPYC 9755, Intel Xeon, Intel Xeon 6975P-C, Intel Xeon Platinum 8488C).", "search for sites and paths on the learned potential PET-MAD-S v1.6.0, corrected to the DFT points so far, 30 runs (73 atoms): 1,234 to 10,456 s each on 16 vCPUs (AMD EPYC, Intel Xeon).", "r²SCAN+rVV10 points that settle a minimum, and its search for lower states, in the DFT code, 15 runs (73 atoms): 176 to 1,011 s each on 16 vCPUs (AMD EPYC, Intel Xeon, Intel Xeon 6975P-C).", "r²SCAN+rVV10 points that settle a saddle, and its search for lower states, in the DFT code, 38 runs (73 atoms): 198 to 3,356 s each on 16 vCPUs (AMD EPYC, AMD EPYC 9755, Intel Xeon, Intel Xeon 6975P-C).", "r²SCAN+rVV10 single points that steer the search in the DFT code, 5 runs (73 atoms): 16 to 30 s each on one H100.", "r²SCAN+rVV10 points that settle a minimum, and its search for lower states, in the DFT code, 2 runs (73 atoms): 32 to 59 s each on one H100.", "r²SCAN+rVV10 points that settle a saddle, and its search for lower states, in the DFT code (73 atoms): 47 s on one H100.", "r²SCAN+rVV10 single point of a clean slab, with the search for lower states, in the DFT code (72 atoms): 76 s on 16 vCPUs (AMD EPYC).", "r²SCAN+rVV10 states of a free atom in the DFT code (1 atoms): 323 s on 8 vCPUs (AMD EPYC).", "r²SCAN+rVV10 single point of a clean slab, for its band edges, in the DFT code (72 atoms): 7 s on one H100.", "r²SCAN+rVV10 single points for the adatom's vibrations in the DFT code, 3 runs (73 atoms): 15 to 20 s each on one H100.", "rev-vdW-DF2 relaxation of a clean slab, 2 runs (72 atoms): 26 to 85 s each on 16 vCPUs (AMD EPYC).", "rev-vdW-DF2 single point of a clean slab, with the search for lower states, in the DFT code (72 atoms): 47 s on 16 vCPUs (AMD EPYC).", "rev-vdW-DF2 states of a free atom in the DFT code (1 atoms): 52 s on 8 vCPUs (AMD EPYC).", "rev-vdW-DF2 points that settle a minimum, and its search for lower states, in the DFT code, 3 runs (73 atoms): 25 to 36 s each on one H100.", "rev-vdW-DF2 points that settle a saddle, and its search for lower states, in the DFT code, 5 runs (73 atoms): 28 to 64 s each on one H100.", "PBEsol relaxation of a clean slab, 2 runs (72 atoms): 13 to 61 s each on 16 vCPUs (AMD EPYC).", "PBEsol single point of a clean slab, with the search for lower states, in the DFT code (72 atoms): 36 s on 16 vCPUs (AMD EPYC).", "PBEsol states of a free atom in the DFT code (1 atoms): 22 s on 8 vCPUs (AMD EPYC).", "PBEsol points that settle a minimum, and its search for lower states, in the DFT code, 9 runs (73 atoms): 25 to 55 s each on one H100.", "PBEsol points that settle a saddle, and its search for lower states, in the DFT code, 29 runs (73 atoms): 27 to 96 s each on one H100.", "PBEsol single points that steer the search in the DFT code, 110 runs (73 atoms): 10 to 44 s each on one H100.", "HSE06+D3(BJ) single point of a clean slab, with the search for lower states, in the DFT code (72 atoms): 26 s on one H100.", "HSE06+D3(BJ) states of a free atom in the DFT code (1 atoms): 70 s on 8 vCPUs (AMD EPYC).", "HSE06+D3(BJ) single point of a clean slab, for its band edges, in the DFT code (72 atoms): 10 s on one H100.", "HSE06+D3(BJ) single points, with the search for lower states, in the DFT code (73 atoms): 47 s on one H100."]}